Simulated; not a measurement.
{"formula": "VRhGe", "space_group": "Pnma", "property": "band gap", "method": {"name": "HSE06, without phonons or spin–orbit coupling", "program": "dft", "known_error": "In our tests HSE06 closed several narrow gaps, of up to 0.3 eV, and an optical one of 0.75 eV. A zero can also be false where the real crystal has a lower symmetry."}, "notes": ["The remaining notes are on the crystal's structure and ground state.", "r²SCAN can give a metal moments that are too large, or that the real one lacks, and can choose the wrong order.", "r²SCAN's large moments on V made several metals' volumes over 5% too large in our tests."], "caution": "The crystal's structure or ground state is in some doubt; see the notes after the results.", "values": {"band_gap_eV": 0.0}, "structure": {"cell": {"a": 6.022, "b": 3.979, "c": 7.308}, "sites": [["V", "4c", 0.0302, 0.25, 0.1962], ["Rh", "4c", 0.1552, 0.25, 0.5583], ["Ge", "4c", 0.2501, 0.25, 0.8824]], "relaxed_in": "r²SCAN", "starting_structure": "a calculated one from the Open Quantum Materials Database"}, "ground_state": {"method": "r²SCAN", "program": "dft", "energy_above_hull_meV_per_atom": 0, "band_gap_eV": 0.0, "magnetic_order": "antiferromagnetic"}, "notes_on_the_results": {"notes": ["The remaining notes are on the crystal's structure and ground state.", "Learned potentials relaxed some other structures of this formula and put them higher, and DFT didn't calculate them, so one may still be lower."]}, "run_times": {"this_property": ["HSE06 single point with band energies (12 atoms, 108 k-points, bands at 14 k-points, spin-polarised): 2.3 min on 16 vCPUs (AMD EPYC).", "HSE06 single point (12 atoms, 108 k-points, spin-polarised): 94 s on 16 vCPUs (AMD EPYC).", "Together these used 62 vCPU-minutes."]}}